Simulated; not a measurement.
{"formula": "AuInSe2", "space_group": "P-42_1m", "property": "relaxed structure and formation energy", "method": {"name": "r²SCAN+rVV10", "program": "our DFT code", "known_error": "On layered crystals in our tests, it missed measured formation enthalpies by 0.08 eV per atom and volumes by 1.9% on average. Its competing phases and elements may have used any of our builds. Put on one zero, their energies agreed within 0.13 meV per atom in nine of ten, but about one magnetic run in fifty ended in another state."}, "notes": ["A learned potential took the relaxation's first steps, and DFT finished it. No distortion of lower symmetry was looked for, except any that an order of spins or orbitals brings, so the crystal may be unstable against one.", "The values with spin–orbit coupling rest on a further run, with no atom moved. All the others leave it out. In our tests on six compounds, our DFT code and VASP differed by 0.01 eV per atom on average in the coupling's effect on the formation energy.", "The hull is built from a list of measured and predicted phases of these elements, in the same method. Most of those were relaxed by a learned potential and then loosely by DFT, which in a few left the potential's cell as it was.", "In our tests the cohesive energies of 22 transition metals missed by 0.4 eV per atom on average, and a compound carries its elements' errors in proportion.", "The formation energy is relative to fcc Au, fcc In and trigonal Se.", "The gap in r²SCAN+rVV10 is typically 20 to 30% too narrow, by our tests.", "With spin–orbit coupling a gap in r²SCAN+rVV10 is usually too narrow, so it needn't be nearer the real one than the gap without."], "values": {"formation_energy_eV_per_atom": -0.42, "energy_above_hull_meV_per_atom": 23, "cohesive_energy_eV_per_atom": 3.39, "band_gap_eV": 1.92, "gap_is_direct": false, "least_direct_gap_eV": 2.09, "density_g_per_cm3": 7.27, "volume_Å3_per_atom": 26.82, "magnetic_order": "none", "formation_energy_with_spin_orbit_eV_per_atom": -0.407, "band_gap_with_spin_orbit_eV": 1.77, "least_direct_gap_with_spin_orbit_eV": 2.0, "dimensions_of_bonding": 2, "is_polar": false, "nearest_neighbours_Å": {"Au–Se": 2.42, "In–Se": 2.65}, "neighbours": {"Au": "4 Se (2 at 2.42 and 2 at 3.26 Å, the nearest two 166° apart) [AuSe₄, with angles of 63, 96 and 166°]", "In": "4 Se at 2.65 Å [InSe₄ tetrahedron, angles 104 to 112°]", "Se": "2 Au at 2.42 and 3.26 Å and 2 In at 2.65 Å"}, "shortest_distances_of_other_pairs_Å": {"Au–In": 3.49}, "lowest_mixture_of_other_formulas": [{"formula": "In2Se3", "space_group": "I4_1/amd", "share_of_atoms": 0.625, "formation_energy_eV_per_atom": -0.674, "structure_is_by_analogy": true}, {"formula": "AuSe", "space_group": "C2/m", "share_of_atoms": 0.25, "formation_energy_eV_per_atom": -0.088, "structure_is_from": "the Materials Project"}, {"formula": "Au", "share_of_atoms": 0.125}], "energy_above_that_mixture_meV_per_atom": 23}, "structure": {"cell": {"a": 5.818, "c": 6.338}, "sites": [["Au", "2c", 0, 0.5, 0.3031], ["In", "2a", 0, 0, 0], ["Se", "4e", 0.2077, 0.7077, 0.742]], "relaxed_in": "r²SCAN+rVV10", "before_relaxation": {"source": "a calculated one from the Alexandria database", "space_group": "P-42_1m", "cell": {"a": 5.922, "c": 6.626}, "sites": [["Au", "2c", 0, 0.5, 0.2934], ["In", "2a", 0, 0, 0], ["Se", "4e", 0.2099, 0.7099, 0.7501]]}}, "notes_on_the_results": {"notes": ["Through its 4 Se, Au shares corners with 4 Au (Au–Se–Au 115°) and 8 In. Through its 4 Se, In shares corners with 8 Au and 4 In (In–Se–In 102°).", "The strongest bonds, judged by their lengths, form layers, and the shortest contact between those is Au–Se at 3.26 Å.", "Another structure of this formula, one from OQMD in space group I-42m, lies 7 meV per atom below the crystal. That structure has a formation energy of −0.428 eV per atom and 27.8 Å³ per atom, and is listed with 8 atoms in its primitive cell. On its own mesh of k-points, that structure's gap is 1.8 eV in r²SCAN+rVV10.", "No moments survive from a start with parallel spins.", "The band gap is indirect, from a point near k = (0.43, 0, 0.5) to a point near k = (0, 0, 0.13). The least direct gap lies at Γ. Here k is in the reciprocal axes of the conventional cell."]}, "run_times": {"relaxation_and_ground_state": ["The learned potential PET-MAD, first guess at the structure, which DFT may not use (8 atoms): 12 s on 4 vCPUs (AMD EPYC).", "Our DFT code, r²SCAN+rVV10 single point, 2 runs (8 atoms): 8 s (36 k-points) and 12 s (48 k-points, spin-polarised) on 4 vCPUs (AMD EPYC).", "Our DFT code, r²SCAN+rVV10 relaxation (8 atoms, 48 k-points, 8 steps): 23 s on 4 vCPUs (AMD EPYC).", "Our DFT code, r²SCAN+rVV10 relaxation (8 atoms, 192 k-points, 2 steps): 9 s on 16 vCPUs (AMD EPYC).", "Our DFT code, r²SCAN+rVV10 single point with band energies, 3 runs (8 atoms, 48 k-points): from 11 s (bands at 7 k-points) to 18 s (bands at 55 k-points) on 4 vCPUs (AMD EPYC), summing to 43 s.", "Our DFT code, r²SCAN+rVV10+SOC single point with band energies, 2 runs (8 atoms, 36 k-points): 9 s (with a search for the band edges over many further k-points) and 11 s (bands at 13 k-points) on 16 vCPUs (AMD EPYC).", "Together these used 14 vCPU-minutes."]}}